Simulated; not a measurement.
{"formula": "C12H14Cl2N2", "space_group": "Pnnm", "property": "effective masses", "method": {"name": "r²SCAN+rVV10 without spin–orbit coupling or phonons, as the bare bands' conductivity masses, averaged over each edge's carriers at 300 K", "program": "The DFT code and BoltzTraP2 26.3.1"}, "notes": ["A carrier's mass is the harmonic mean over directions.", "The distance to the next band is the least at one k-point, among the states within 0.1 eV of the edge.", "Coordinates of k are in the reciprocal axes of the conventional cell.", "The remaining notes are on the crystal's structure and ground state.", "In a crystal of molecules, the gap in r²SCAN+rVV10 was typically 35 to 45% narrower than by G₀W₀ in our tests."], "structure": {"cell": {"a": 6.34, "b": 13.113, "c": 7.105}, "sites": [["C", "4g", 0.0971, 0.0309, 0], ["C", "4g", 0.3309, 0.8028, 0], ["C", "8h", 0.1196, 0.6141, 0.3352], ["C", "8h", 0.1935, 0.0608, 0.1686], ["H", "4g", 0.3767, 0.7224, 0], ["H", "8h", 0.0323, 0.6351, 0.2094], ["H", "8h", 0.1287, 0.0412, 0.3045], ["H", "8h", 0.2569, 0.3211, 0.3725], ["N", "4g", 0.4727, 0.138, 0], ["Cl", "4g", 0.2711, 0.3698, 0]], "relaxed_in": "r²SCAN+rVV10", "starting_structure": "a measured one from the Crystallography Open Database"}, "values": {"electron_mass_mₑ": 5.0, "electron_masses_by_direction_mₑ": {"along a": 3.5, "along c": 4.8, "along b": 9.6}, "electron_density_of_states_mass_mₑ": 6.5, "effective_density_of_conduction_states_at_300_K_per_cm3": 4.1e+20, "conduction_bottom_at": "near k = (0.42, 0, 0)", "distance_to_the_next_conduction_band_eV": 0.0, "hole_mass_mₑ": 12, "hole_masses_by_direction_mₑ": {"along c": 6.9, "along a": 13, "along b": 30}, "hole_density_of_states_mass_mₑ": 17, "effective_density_of_valence_states_at_300_K_per_cm3": 1.7e+21, "valence_top_at": "near k = (0.42, 0, 0)", "distance_to_the_next_valence_band_eV": 0.0}, "ground_state": {"method": "r²SCAN+rVV10", "program": "dft", "energy_above_hull_meV_per_atom": 213, "magnetic_order": "none"}, "notes_on_the_results": {"notes": ["Two bands meet at the valence top, to within 5 meV.", "The remaining notes are on the crystal's structure and ground state.", "Another structure of this formula, a measured one (COD 1556810) in space group P-1, made of separate Cl and C₁₂H₁₄N₂ groups whose atoms are bonded differently, lies 62 meV per atom below the crystal."], "on_the_method": {"known_error": "We have no test on crystals of molecules or on bands as narrow as its electrons' and holes', whose masses depend strongly on the functional, and whose real carriers often hop as small polarons."}}, "run_times": {"this_property": ["r²SCAN+rVV10 single point with band energies, 6 runs (60 atoms, 18 k-points): from 8 s (bands at 2 k-points) to 1.8 min (bands at 320 k-points) on 16 vCPUs (Intel Xeon), summing to 4.1 min.", "BoltzTraP2, band interpolation and Boltzmann transport (60 atoms, 14 bands, 284 irreducible k-points): 4 s on 4 vCPUs (AMD EPYC).", "Together these used 66 vCPU-minutes."]}}